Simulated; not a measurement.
{"material": "amorphous SiO₂/largely crystalline HfO₂ with an oxide layer of 50% Nb and 50% Ta", "family": "dipole layers between amorphous silica and largely crystalline hafnia", "design": {"dopant": "Nb", "codopant": "Ta", "share": 50}, "added_cations_1e14_per_cm2": {"Nb": 3.63, "Ta": 3.63}, "method": "Learned potentials made this structure. NEP89 quenched the two films, and PET-MAD relaxed them, and then, with every mass set to 25 u, melted the middle of the stack at 5000 K, held it at 3200 K for 4.5 ps, cooled it to 1400 K in 9 ps and then to 100 K, and relaxed it. r²SCAN at 500 eV (PAW, Γ point, dipole correction) then relaxed it for up to 12 steps, towards 0.12 eV/Å. Atoms tagged 0 stayed where the potentials put them, and those tagged 2 moved as one body. The undoped stacks' and crystalline oxides' values were calculated beforehand in the DFT code, with the same PAW files. A threshold shift is the vacuum step of a blank, which is the same stack with a layer of HfO₂, less this stack's.", "check_against_measurements": "This method missed its check: for six elements, differences between mean shifts were 0.32 V off, where 0.25 was allowed and predicting no change gives 0.44. That supports a large change's direction, and not its size. The other quantities are unchecked. No measured shift was compared for Nb.", "limits": "There is no silicon channel, gate metal or fixed charge, and the layer was put at the interface by hand. The potentials have no explicit long-range electrostatics. PET-MAD's energies favour large dipoles more than r²SCAN's do, so it probably exaggerates differences between layers. The slab's free faces can set its gap. The melt's height is fixed by an assumed volume for each oxide, which the added thickness mostly repeats.", "note": "This is one small glass. Its step scatters from glass to glass by 0.6 to 1.2 V, depending on the layer, so only the mean of many is a prediction. A state's shares are as the DFT code divides it among the atoms, and another division would give other shares.", "zero_of_the_shifts": "The blank only adds HfO₂ to HfO₂, which should shift nothing, yet its vacuum step lies 0.26 ± 0.05 V from that of the stack with no layer, for an unknown cause. So the zero of these shifts is unsure by about that much, and those from the blank were mostly more negative than the measured ones. This layer's mean shift is negative from the blank and positive from the stack with no layer, so the calculation doesn't show which way it moves a threshold.", "threshold_shift_of_all_cells_V": {"mean": -0.201, "standard_error": 0.067, "cells": 128, "mean_from_the_stack_with_no_layer": 0.063}, "r2SCAN": {"vacuum_step_hafnia_less_silica_eV": -2.142, "slab_gap_eV": 3.696, "highest_filled_state_shares": {"O": 0.96, "Si": 0.02, "Hf": 0.01, "Nb": 0.01, "Ta": 0.0}, "lowest_empty_state_shares": {"O": 0.3, "Si": 0.0, "Hf": 0.03, "Nb": 0.61, "Ta": 0.05}, "threshold_shift_V": 0.852, "largest_force_left_eV_per_angstrom": 0.08, "dopants": {"Nb": {"effective_coordination_number": 4.9, "oxygen_bond_angstrom": 1.933, "share_of_its_oxygens_on_Si": 0.17, "share_of_its_oxygens_on_Hf": 0.56}, "Ta": {"effective_coordination_number": 5.38, "oxygen_bond_angstrom": 1.953, "share_of_its_oxygens_on_Si": 0.23, "share_of_its_oxygens_on_Hf": 0.59}}, "Si_O_Si_bridges": 43, "oxygens_on_one_Si": 10, "O_O_bonds": 0}, "structure_from_the_learned_potentials": {"cell_angstrom": [10.5, 10.5, 30.0], "elements": "O Si O Si O O O Si Si Si Si O O O O O O O Si O O O O O O O O Si Si O O O Si Si Si Si O O O O O Si O Si Si O O Si O O O Si Si Si O O Si O O O O O O O O O O Si Si O O Si O O O Hf Hf O O O O Hf Hf O O Hf O O O Hf Hf O Hf O O O O O O Hf Hf Hf O Hf Hf O O O O O O O O O Hf Hf Hf O O O O Hf Hf O O O Hf O O Hf O Hf Hf O Hf O O O O Hf O O O O O O O O Nb O O Nb O O Ta O O O Ta O O O O O Nb O Nb Ta O O O Ta", "tags": "0001110010001000011100110010001011000011000011100001111111001111101111101221112211222212211111211122221112111111111222212222221111212121221222221111111111111111111111111111", "positions_angstrom": [[5.39, 8.342, 5.928], [2.246, 3.444, 6.012], [2.34, 6.485, 7.996], [3.05, 0.112, 11.8], [9.007, 5.179, 10.786], [0.956, 5.947, 16.046], [1.194, 2.421, 5.294], [0.856, 8.887, 6.51], [7.79, 4.34, 10.134], [4.861, 2.137, 6.626], [2.404, 6.354, 6.367], [0.125, 1.775, 7.619], [1.574, 10.021, 11.531], [1.341, 10.381, 6.073], [5.27, 7.155, 8.244], [6.27, 3.005, 6.638], [5.158, 4.375, 8.487], [3.948, 5.714, 10.334], [3.622, 1.899, 9.622], [5.372, 1.696, 16.754], [3.773, 2.955, 5.719], [7.704, 4.504, 8.522], [9.835, 9.21, 10.371], [2.094, 4.824, 13.962], [3.962, 6.274, 5.998], [1.108, 8.76, 8.108], [2.56, 7.944, 10.16], [6.443, 4.4, 7.491], [5.823, 9.786, 6.542], [7.312, 9.922, 5.953], [7.715, 0.207, 10.552], [1.628, 7.661, 5.772], [0.242, 7.084, 15.15], [8.479, 1.52, 11.179], [0.986, 2.712, 8.599], [5.941, 8.342, 9.099], [6.418, 5.698, 6.499], [5.719, 9.681, 8.17], [3.853, 0.518, 10.447], [10.079, 1.217, 10.947], [4.353, 1.982, 8.178], [0.433, 1.247, 6.116], [5.031, 0.62, 6.068], [8.786, 10.09, 6.505], [10.5, 10.223, 11.476], [5.127, 8.104, 10.531], [3.958, 9.504, 12.561], [1.553, 7.498, 9.009], [9.752, 8.802, 6.242], [9.444, 0.815, 5.654], [1.853, 4.984, 5.677], [1.85, 6.022, 12.893], [0.063, 5.22, 10.3], [3.79, 7.203, 10.917], [9.782, 10.025, 12.944], [7.658, 2.049, 15.242], [3.424, 1.713, 14.264], [4.221, 3.114, 10.521], [0.121, 3.906, 9.246], [8.699, 10.322, 8.121], [7.527, 8.312, 9.407], [3.208, 6.829, 12.411], [6.365, 4.769, 10.785], [0.292, 6.606, 9.496], [1.982, 1.954, 9.625], [2.088, 3.343, 7.611], [1.049, 5.336, 11.603], [8.47, 9.633, 9.58], [4.924, 4.494, 10.072], [7.989, 2.768, 10.338], [6.652, 10.476, 13.605], [5.295, 6.881, 6.642], [1.044, 5.803, 19.146], [7.749, 0.508, 24.702], [7.421, 9.258, 22.888], [10.075, 5.618, 20.552], [10.212, 9.326, 20.413], [5.991, 7.515, 21.055], [10.19, 0.513, 24.651], [4.892, 9.265, 22.692], [0.21, 7.486, 21.05], [2.231, 3.982, 19.325], [1.058, 4.008, 23.177], [2.498, 4.007, 24.704], [4.939, 7.513, 24.65], [8.895, 5.758, 24.277], [0.844, 4.029, 21.041], [7.749, 4.008, 24.706], [2.172, 2.258, 22.889], [4.606, 2.137, 20.577], [4.842, 5.774, 20.591], [3.346, 2.253, 19.016], [1.985, 0.665, 19.057], [3.574, 7.696, 20.223], [2.499, 0.507, 24.703], [5.505, 9.128, 15.844], [3.572, 7.41, 17.175], [6.095, 0.448, 21.061], [7.421, 2.26, 22.89], [3.643, 5.758, 24.278], [3.644, 9.257, 24.277], [6.308, 4.01, 23.178], [0.856, 2.429, 19.135], [2.286, 7.353, 18.714], [4.882, 9.239, 20.568], [2.171, 9.258, 22.889], [8.7, 2.506, 18.867], [8.367, 9.351, 15.359], [3.588, 5.604, 18.913], [10.199, 3.457, 16.156], [2.25, 2.398, 15.128], [8.088, 0.551, 17.43], [5.719, 9.912, 18.71], [4.664, 4.656, 16.247], [9.986, 2.244, 20.572], [1.058, 0.508, 23.178], [8.895, 2.259, 24.279], [10.19, 4.014, 24.647], [10.144, 2.266, 22.693], [9.174, 8.94, 18.671], [7.75, 7.508, 24.703], [1.059, 7.509, 23.175], [8.894, 9.258, 24.278], [2.499, 7.507, 24.701], [10.143, 9.268, 22.692], [10.142, 5.767, 22.692], [7.281, 6.663, 14.813], [6.26, 4.276, 21.012], [1.403, 9.08, 19.3], [6.024, 3.333, 15.421], [2.171, 5.757, 22.889], [7.285, 0.709, 19.274], [6.308, 7.508, 23.177], [0.826, 0.537, 20.954], [6.308, 0.508, 23.177], [7.428, 3.7, 17.2], [7.422, 5.758, 22.891], [10.19, 7.514, 24.648], [6.207, 2.392, 19.355], [3.644, 2.258, 24.279], [4.894, 2.264, 22.695], [4.939, 4.012, 24.65], [4.94, 0.51, 24.649], [4.892, 5.767, 22.694], [3.55, 0.297, 20.536], [3.945, 0.286, 14.94], [0.348, 0.363, 17.749], [0.988, 7.168, 13.696], [9.631, 9.706, 16.958], [3.665, 3.993, 20.843], [2.867, 1.377, 12.784], [8.794, 2.35, 16.761], [4.722, 2.659, 14.146], [8.828, 0.47, 20.534], [7.483, 4.145, 19.358], [6.45, 6.805, 16.592], [6.007, 5.462, 18.877], [8.618, 5.634, 19.162], [1.454, 4.077, 15.685], [6.871, 4.834, 14.457], [8.775, 3.894, 20.878], [6.063, 7.711, 13.619], [2.258, 4.034, 17.297], [9.213, 6.692, 14.847], [4.788, 0.0, 16.911], [3.12, 10.299, 17.627], [5.279, 9.369, 13.936], [8.572, 0.376, 14.169], [9.796, 0.917, 15.535], [0.304, 8.419, 16.128], [8.304, 1.725, 12.754], [4.912, 6.068, 17.337]]}, "structure_after_r2SCAN": {"cell_angstrom": [10.5, 10.5, 30.0], "elements": "O Si O Si O O O Si Si Si Si O O O O O O O Si O O O O O O O O Si Si O O O Si Si Si Si O O O O O Si O Si Si O O Si O O O Si Si Si O O Si O O O O O O O O O O Si Si O O Si O O O Hf Hf O O O O Hf Hf O O Hf O O O Hf Hf O Hf O O O O O O Hf Hf Hf O Hf Hf O O O O O O O O O Hf Hf Hf O O O O Hf Hf O O O Hf O O Hf O Hf Hf O Hf O O O O Hf O O O O O O O O Nb O O Nb O O Ta O O O Ta O O O O O Nb O Nb Ta O O O Ta", "tags": "0001110010001000011100110010001011000011000011100001111111001111101111101221112211222212211111211122221112111111111222212222221111212121221222221111111111111111111111111111", "positions_angstrom": [[5.39, 8.342, 5.928], [2.246, 3.444, 6.012], [2.34, 6.485, 7.996], [3.048, 0.076, 11.734], [9.006, 5.174, 10.779], [0.948, 5.896, 15.995], [1.194, 2.421, 5.294], [0.856, 8.887, 6.51], [7.79, 4.334, 10.127], [4.861, 2.137, 6.626], [2.404, 6.354, 6.367], [0.125, 1.775, 7.619], [1.568, 9.993, 11.487], [1.341, 10.381, 6.073], [5.27, 7.155, 8.244], [6.27, 3.005, 6.638], [5.158, 4.375, 8.487], [3.952, 5.7, 10.326], [3.62, 1.892, 9.611], [5.376, 1.663, 16.65], [3.773, 2.955, 5.719], [7.704, 4.504, 8.522], [9.829, 9.186, 10.346], [2.114, 4.795, 13.896], [3.962, 6.274, 5.998], [1.108, 8.76, 8.108], [2.566, 7.927, 10.163], [6.443, 4.4, 7.491], [5.823, 9.786, 6.542], [7.312, 9.922, 5.953], [7.715, 0.189, 10.536], [1.628, 7.661, 5.772], [0.258, 7.048, 15.1], [8.484, 1.506, 11.134], [0.986, 2.712, 8.599], [5.941, 8.342, 9.099], [6.418, 5.698, 6.499], [5.719, 9.681, 8.17], [3.856, 0.485, 10.39], [10.081, 1.199, 10.908], [4.353, 1.982, 8.178], [0.433, 1.247, 6.116], [5.031, 0.62, 6.068], [8.786, 10.09, 6.505], [10.499, 10.206, 11.432], [5.137, 8.09, 10.529], [3.943, 9.462, 12.5], [1.553, 7.498, 9.009], [9.752, 8.802, 6.242], [9.444, 0.815, 5.654], [1.853, 4.984, 5.677], [1.87, 6.008, 12.85], [0.057, 5.223, 10.281], [3.803, 7.188, 10.908], [9.784, 10.001, 12.901], [7.693, 1.998, 15.166], [3.448, 1.696, 14.163], [4.228, 3.095, 10.52], [0.121, 3.906, 9.246], [8.699, 10.322, 8.121], [7.527, 8.294, 9.4], [3.238, 6.809, 12.407], [6.366, 4.75, 10.787], [0.282, 6.614, 9.486], [1.982, 1.959, 9.627], [2.088, 3.343, 7.611], [1.059, 5.338, 11.571], [8.466, 9.614, 9.561], [4.927, 4.477, 10.07], [7.994, 2.76, 10.314], [6.666, 10.425, 13.532], [5.295, 6.881, 6.642], [1.033, 5.782, 19.02], [7.715, 0.49, 24.564], [7.387, 9.24, 22.751], [10.054, 5.599, 20.402], [10.199, 9.302, 20.251], [5.972, 7.496, 20.919], [10.156, 0.495, 24.514], [4.858, 9.247, 22.555], [0.168, 7.467, 20.913], [2.224, 3.97, 19.211], [1.024, 3.99, 23.04], [2.464, 3.989, 24.566], [4.905, 7.495, 24.513], [8.86, 5.74, 24.14], [0.822, 4.016, 20.911], [7.715, 3.99, 24.569], [2.137, 2.24, 22.752], [4.581, 2.11, 20.444], [4.835, 5.766, 20.445], [3.324, 2.228, 18.9], [1.95, 0.646, 18.921], [3.554, 7.678, 20.066], [2.465, 0.489, 24.566], [5.479, 9.082, 15.755], [3.569, 7.383, 17.015], [6.058, 0.424, 20.936], [7.387, 2.242, 22.753], [3.609, 5.74, 24.141], [3.61, 9.239, 24.14], [6.274, 3.992, 23.041], [0.842, 2.433, 19.009], [2.267, 7.324, 18.536], [4.835, 9.214, 20.431], [2.137, 9.24, 22.752], [8.677, 2.44, 18.765], [8.36, 9.295, 15.301], [3.578, 5.601, 18.77], [10.219, 3.374, 16.081], [2.267, 2.356, 15.041], [8.014, 0.477, 17.326], [5.656, 9.885, 18.594], [4.67, 4.614, 16.12], [9.971, 2.206, 20.437], [1.023, 0.49, 23.041], [8.861, 2.241, 24.142], [10.156, 3.996, 24.51], [10.11, 2.247, 22.556], [9.104, 8.831, 18.573], [7.715, 7.49, 24.566], [1.024, 7.49, 23.038], [8.86, 9.24, 24.14], [2.464, 7.489, 24.564], [10.108, 9.25, 22.554], [10.108, 5.749, 22.555], [7.304, 6.609, 14.709], [6.25, 4.266, 20.877], [1.403, 9.041, 19.164], [6.064, 3.294, 15.326], [2.137, 5.739, 22.752], [7.245, 0.669, 19.164], [6.274, 7.49, 23.04], [0.805, 0.52, 20.822], [6.274, 0.49, 23.04], [7.441, 3.632, 17.104], [7.387, 5.74, 22.754], [10.156, 7.495, 24.511], [6.184, 2.363, 19.242], [3.61, 2.239, 24.142], [4.859, 2.246, 22.558], [4.905, 3.994, 24.513], [4.905, 0.492, 24.512], [4.858, 5.749, 22.556], [3.513, 0.269, 20.402], [3.961, 0.269, 14.837], [0.177, 0.348, 17.784], [1.018, 7.156, 13.662], [9.556, 9.61, 16.876], [3.659, 3.982, 20.711], [2.874, 1.358, 12.696], [8.837, 2.252, 16.705], [4.755, 2.628, 14.054], [8.803, 0.428, 20.407], [7.472, 4.108, 19.222], [6.464, 6.768, 16.477], [5.993, 5.415, 18.735], [8.614, 5.59, 19.003], [1.463, 4.031, 15.595], [6.922, 4.778, 14.352], [8.757, 3.857, 20.744], [6.093, 7.672, 13.518], [2.288, 3.999, 17.191], [9.232, 6.674, 14.781], [4.742, -0.016, 16.781], [3.047, 10.312, 17.458], [5.286, 9.312, 13.852], [8.556, 0.359, 14.096], [9.799, 0.827, 15.496], [0.318, 8.373, 16.095], [8.318, 1.714, 12.714], [4.911, 6.034, 17.195]]}, "run_times": ["melt and quench of 2 cells with the learned potential PET-MAD, 64 runs (172 atoms): 2,566 to 5,999 s each on 4 vCPUs (AMD EPYC, Intel Xeon).", "r²SCAN relaxation, 128 runs (172 atoms): 135 to 1,030 s each on 16 vCPUs (AMD EPYC, Intel Xeon).", "HSE06 single point, 4 runs (172 atoms): 442 to 1,088 s each on 16 vCPUs (AMD EPYC, Intel Xeon)."]}